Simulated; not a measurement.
{"formula": "ScRe2", "space_group": "P6_3/mmc", "property": "electron–phonon coupling and superconductivity", "method": {"name": "Harmonic phonons and their coupling to the electrons by linear response in r²SCAN, without spin–orbit coupling, and then the isotropic Eliashberg equations, with an assumed μ* of 0.13, the conventional value (arXiv:cond-mat/9604124), which we take at the phonons' root mean square energy", "program": "dft", "known_error": "In our tests on 39 superconductors it gave 0.3 to 5.5 times the measured transition temperature, and typically 1.3 times, on 20 its λ was typically 1.5 times the value inferred from experiment, and a few metals that hardly superconduct, or don't, got transitions of up to 12 K."}, "notes": ["The mesh of phonons stands for a supercell 16 Å wide. The electrons' smearing of 0.4 eV, with which the phonons were calculated, can hide a weak charge-density wave. For the sums over the Fermi surface, the phonons and their coupling were interpolated onto a much denser mesh.", "Spin–orbit coupling is left out, which may matter with Re.", "Our own script gets the gap at 0 K, which is Δ and not 2Δ, from the isotropic transition by Mitrović's fit, the coherence length from that gap, and the penetration depth from λ and the plasma energy, as means over directions for a crystal without defects."], "caution": "Some of these results are doubtful; see the notes after them.", "values": {"electron_phonon_coupling_lambda": 0.62, "lambda_by_the_element_that_moves": {"Sc": 0.1, "Re": 0.52}, "three_lowest_branches_share_of_lambda_percent": 10, "most_strongly_coupled_share_of_the_zone_that_gives_half_of_lambda_percent": 45, "superconducting_temperature_K": 3.2, "superconducting_temperature_at_other_mu_star_K": {"0.10": 4.6, "0.16": 2.0}, "superconducting_temperature_anisotropic_K": 3.7, "superconducting_temperature_by_mcmillans_formula_K": 3.4, "superconducting_temperature_by_allen_and_dynes_formula_K": 3.5, "superconducting_gap_meV": 0.49, "gap_spread_percent": 74, "london_penetration_depth_nm": 59, "coherence_length_nm": 110, "sommerfeld_coefficient_with_phonon_enhancement_mJ_per_K2_per_mol_of_formula_units": 7.6, "states_of_both_spins_at_fermi_level_per_eV_per_atom": 0.66, "plasma_energy_eV": 4.3, "root_mean_square_fermi_speed_1e6_m_per_s": 0.43, "coupling_weighted_logarithmic_mean_phonon_energy_meV": 17, "coupling_weighted_root_mean_square_phonon_energy_meV": 18, "lambda_times_mean_square_phonon_energy_meV2": 210, "phonon_energy_below_which_half_of_lambda_lies_meV": 17, "highest_phonon_energy_meV": 32}, "measured": ["Measured: superconducting temperature 4.2 K (MgZn2 type)."], "structure": {"cell": {"a": 5.267, "c": 8.557}, "sites": [["Sc", "4f", "1/3", "2/3", 0.0622], ["Re", "2a", 0, 0, 0], ["Re", "6h", 0.8283, 0.6566, 0.25]], "relaxed_in": "r²SCAN", "starting_structure": "a measured one from the Crystallography Open Database"}, "ground_state": {"method": "r²SCAN", "program": "dft", "energy_above_hull_meV_per_atom": 0, "magnetic_order": "none"}, "notes_on_the_results": {"notes": ["The anisotropic transition temperature is from equations that let the gap vary over the Fermi surface, and follow the density of states away from the Fermi level. At a quarter of that temperature, the middle 90% of the states at the Fermi level have gaps of 0.29 to 0.67 meV, a spread of 74% of their mean.", "With an eighth of the points on the mesh for the Fermi surface, λ comes out within 1%, and the transition within 0.1 K. The full mesh's density of states is within 3% of the converged one. The phonons' own mesh wasn't refined. At q = (0.5, 0, 0) and q = (0.5, 0, 0.5) in the reciprocal axes of the cell that is given, where a distortion would double the primitive cell, the phonons are merely interpolated, so an instability there could be missed."]}, "run_times": {"this_property": ["r²SCAN single point, 2 runs (12 atoms): 8 s (75 k-points) and 20 s (600 k-points) on 4 vCPUs (Intel Xeon).", "r²SCAN relaxation (12 atoms, 245 k-points, 4 steps): 6 s on 16 vCPUs (AMD EPYC).", "r²SCAN DFPT electron–phonon coupling with its ground state, Boltzmann resistivity and Eliashberg equations (12 atoms, 144 k-points, 18-point q-mesh, 3,888-point fine k- and q-mesh): 18 min on 60 vCPUs (Intel Xeon).", "Together these used 18 vCPU-hours."]}}